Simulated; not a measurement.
{"material": "amorphous CaO on InP", "family": "amorphous insulators on silicon, germanium and other cubic channels", "design": {"channel": "InP", "host": "Ca", "guest": null, "share": 0.3, "nitrogen": 0}, "what": "one periodic stack of amorphous CaO and InP(001), with two interfaces", "formula": "Ca77In48O89P40", "method": "A stack is periodic, with two abrupt interfaces on InP(001), and has no native oxide, interlayer, hydrogen or fixed charge. Both of the channel's faces end in In. The insulator has just enough extra anions to take the electrons of the faces' cut bonds. The insulator was melted and quenched between the faces by the learned potential PET-MAD, with every mass set to 25 u, under restraints that keep the channel whole, its back bonds free of anions, the anions apart and the film unpolarised. Then r²SCAN relaxed it for up to about eight steps at one k-point, with the channel's inner planes held, and lined up the two sides by the potentials at their atoms. The insulator's edges are medians over 6 cells of the glass alone, which PET-MAD quenched and r²SCAN relaxed. They are from PBE0 with 1/ε∞ of exact exchange, in one snapshot of PET-MAD's zero-point and 300 K vibrations. The channel's edges are HSE06's at r²SCAN's lattice, with the valence edge raised as spin–orbit coupling raises r²SCAN's. The code is our DFT code, but for the channel's lattice and spin–orbit shift and the glass's ε∞, which are VASP's.", "check_against_measurements": {"summary": "This method failed its check, against internal photoemission from one group on 12 channels and photoemission from seven groups on silicon. Between channels, a change in the insulator's conduction edge over the channel's valence edge was 0.68 eV off (root mean square), where 0.5 was allowed and predicting no change gives 0.70. A change of insulator was 0.69 eV off for electrons, against 0.64, and 0.87 for holes, against 0.92. Without silica, both were about twice as far off as predicting no change. Against internal photoemission, the conduction edges of insulators other than silica lay 0.5 eV too low on silicon, on average, and 0.5 eV too high on germanium. Barriers for holes were 0.7 eV too high on average, and Al₂O₃'s and HfO₂'s on silicon 0.9 to 2.3 eV too high. Nine of the alloy channels weren't compared, SiGe among them. The channel's gap, which the barrier for electrons subtracts, is unchecked, as are the density, the permittivity and the bonds.", "properties": {}}, "caveats": ["The potential feels no long-range field, and it sets where the ions near the interface end up, and so the interface's dipole. Melting eight pairs again in r²SCAN moved their mean barriers by up to 0.7 eV, and the standard errors leave that out.", "A stack has a gap if r²SCAN gives it over 0.3 eV at its one k-point. The others are averaged in, and the mean is unsound if they are the majority.", "By our own rule, a cell is partly crystallised if its cations' strongest Bragg peak is over half a perfect crystal's. Glassy ones have 0.15 to 0.4 of it, and some lie between.", "The hybrid's gaps of these glasses can miss those of real films by about 2 eV either way. Silica's is 9.9 eV against a measured 8.9 (Afanas'ev and Stesmans, 2000)."], "this_stack": {"electron_barrier_ev": 1.717, "hole_barrier_ev": 1.722, "r2scan_gap_at_one_k_point_ev": 1.733}, "mean_of_all_stacks": {"electron_barrier_ev": 1.958, "hole_barrier_ev": 1.481, "percent_with_a_gap": 100.0}, "partly_crystallised": false, "strongest_bragg_peak_of_the_cations": 0.337, "mean_atom_of_the_channel_faces": {"bonds_to_insulator_anions": 2.312, "bonds_to_insulator_cations": 0.25, "bonds_along_the_face": 0.0, "share_with_under_four_bonds": 0.0}, "largest_force_left_ev_angstrom": 0.231, "quench_ps": 13.8, "structure_from_learned_potential": {"lattice_angstrom": [[11.81, 0.0, 0.0], [0.0, 11.81, 0.0], [0.0, 0.0, 42.047]], "sites_fractional": [["In", 0.0262, 0.0063, 0.3466], ["In", 0.2299, 0.2608, 0.3539], ["In", 0.9773, 0.4997, 0.3498], ["In", 0.2896, 0.802, 0.3577], ["In", 0.4948, 0.025, 0.3417], ["In", 0.7177, 0.283, 0.3694], ["In", 0.5039, 0.51, 0.3468], ["In", 0.6913, 0.7455, 0.3663], ["P", 0.1128, 0.3809, 0.3155], ["P", 0.3576, 0.1472, 0.3136], ["P", 0.1354, 0.8633, 0.316], ["P", 0.3694, 0.6437, 0.3194], ["P", 0.6345, 0.3746, 0.318], ["P", 0.8749, 0.1323, 0.3196], ["P", 0.6303, 0.8784, 0.3185], ["P", 0.8585, 0.642, 0.3193], ["In", 0.9964, 0.2478, 0.2807], ["In", 0.2495, 0.0011, 0.2804], ["In", 0.9947, 0.7437, 0.2815], ["In", 0.2492, 0.504, 0.2824], ["In", 0.5039, 0.2568, 0.2812], ["In", 0.7586, 0.0047, 0.2817], ["In", 0.503, 0.754, 0.2815], ["In", 0.7566, 0.5049, 0.282], ["P", 0.125, 0.125, 0.2458], ["P", 0.375, 0.375, 0.2458], ["P", 0.125, 0.625, 0.2458], ["P", 0.375, 0.875, 0.2458], ["P", 0.625, 0.125, 0.2458], ["P", 0.875, 0.375, 0.2458], ["P", 0.625, 0.625, 0.2458], ["P", 0.875, 0.875, 0.2458], ["In", 0.0, 0.0, 0.2107], ["In", 0.25, 0.25, 0.2107], ["In", 0.0, 0.5, 0.2107], ["In", 0.25, 0.75, 0.2107], ["In", 0.5, 0.0, 0.2107], ["In", 0.75, 0.25, 0.2107], ["In", 0.5, 0.5, 0.2107], ["In", 0.75, 0.75, 0.2107], ["P", 0.125, 0.375, 0.1755], ["P", 0.375, 0.125, 0.1755], ["P", 0.125, 0.875, 0.1755], ["P", 0.375, 0.625, 0.1755], ["P", 0.625, 0.375, 0.1755], ["P", 0.875, 0.125, 0.1755], ["P", 0.625, 0.875, 0.1755], ["P", 0.875, 0.625, 0.1755], ["In", 0.0, 0.25, 0.1404], ["In", 0.25, 0.0, 0.1404], ["In", 0.0, 0.75, 0.1404], ["In", 0.25, 0.5, 0.1404], ["In", 0.5, 0.25, 0.1404], ["In", 0.75, 0.0, 0.1404], ["In", 0.5, 0.75, 0.1404], ["In", 0.75, 0.5, 0.1404], ["P", 0.125, 0.125, 0.1053], ["P", 0.375, 0.375, 0.1053], ["P", 0.125, 0.625, 0.1053], ["P", 0.375, 0.875, 0.1053], ["P", 0.625, 0.125, 0.1053], ["P", 0.875, 0.375, 0.1053], ["P", 0.625, 0.625, 0.1053], ["P", 0.875, 0.875, 0.1053], ["In", 0.998, 0.9979, 0.0702], ["In", 0.2483, 0.2546, 0.07], ["In", 0.0074, 0.4945, 0.0704], ["In", 0.2575, 0.7435, 0.0694], ["In", 0.4943, 0.003, 0.0704], ["In", 0.7532, 0.2472, 0.0699], ["In", 0.4988, 0.5007, 0.0681], ["In", 0.753, 0.7497, 0.0705], ["P", 0.1362, 0.382, 0.0319], ["P", 0.3695, 0.1291, 0.0342], ["P", 0.1324, 0.8774, 0.0363], ["P", 0.3677, 0.6156, 0.0303], ["P", 0.6316, 0.3715, 0.0335], ["P", 0.8688, 0.1149, 0.033], ["P", 0.6204, 0.8746, 0.0369], ["P", 0.8881, 0.6267, 0.0363], ["In", 0.0119, 0.2397, 0.0037], ["In", 0.2352, 0.0136, 0.999], ["In", 0.0361, 0.7318, 0.002], ["In", 0.2503, 0.4934, 0.9838], ["In", 0.5047, 0.2419, 0.9995], ["In", 0.705, 0.0183, 0.9993], ["In", 0.515, 0.7369, 0.0015], ["In", 0.7555, 0.5088, 0.0019], ["O", 0.7125, 0.0773, 0.541], ["Ca", 0.6611, 0.5744, 0.8097], ["Ca", 0.1856, 0.7183, 0.5286], ["O", 0.162, 0.3502, 0.5749], ["O", 0.6429, 0.4379, 0.9086], ["Ca", 0.0527, 0.2299, 0.9301], ["Ca", 0.7666, 0.4659, 0.4993], ["O", 0.4467, 0.9286, 0.5607], ["O", 0.5905, 0.6097, 0.3809], ["O", 0.002, 0.5632, 0.9067], ["O", 0.5089, 0.7865, 0.9542], ["O", 0.578, 0.1342, 0.4646], ["O", 0.8032, 0.1669, 0.3992], ["Ca", 0.9724, 0.0349, 0.4355], ["Ca", 0.2155, 0.0115, 0.9171], ["Ca", 0.261, 0.8409, 0.8646], ["Ca", 0.0192, 0.5246, 0.5019], ["Ca", 0.6252, 0.8072, 0.7351], ["Ca", 0.2579, 0.5213, 0.5743], ["Ca", 0.4481, 0.2784, 0.4673], ["Ca", 0.2551, 0.8033, 0.4568], ["O", 0.8913, 0.2874, 0.5978], ["O", 0.2937, 0.7443, 0.8225], ["Ca", 0.4467, 0.7876, 0.5212], ["O", 0.9893, 0.227, 0.4378], ["O", 0.875, 0.3969, 0.3796], ["Ca", 0.7551, 0.5304, 0.4118], ["Ca", 0.7585, 0.0116, 0.3748], ["O", 0.3696, 0.3972, 0.362], ["Ca", 0.2633, 0.9021, 0.5679], ["O", 0.1443, 0.0298, 0.4579], ["O", 0.872, 0.653, 0.5075], ["O", 0.9882, 0.1351, 0.5352], ["O", 0.3721, 0.9592, 0.8937], ["Ca", 0.3222, 0.236, 0.8527], ["Ca", 0.5088, 0.4896, 0.5394], ["Ca", 0.5246, 0.7885, 0.4436], ["O", 0.6714, 0.6577, 0.4546], ["O", 0.9416, 0.0783, 0.9163], ["O", 0.9398, 0.9394, 0.3868], ["O", 0.2158, 0.0832, 0.5635], ["Ca", 0.0168, 0.7508, 0.3841], ["O", 0.5452, 0.1441, 0.5984], ["Ca", 0.2382, 0.3115, 0.527], ["O", 0.4673, 0.2397, 0.8857], ["Ca", 0.979, 0.7936, 0.4896], ["Ca", 0.328, 0.5951, 0.8506], ["Ca", 0.1951, 0.5126, 0.9069], ["O", 0.719, 0.8759, 0.6907], ["O", 0.5802, 0.8805, 0.49], ["O", 0.0922, 0.8864, 0.888], ["O", 0.5745, 0.4096, 0.49], ["Ca", 0.3302, 0.7357, 0.9435], ["Ca", 0.9335, 0.702, 0.5582], ["O", 0.4024, 0.1978, 0.5154], ["Ca", 0.779, 0.968, 0.905], ["Ca", 0.7285, 0.8781, 0.8134], ["Ca", 0.0716, 0.1888, 0.582], ["O", 0.6736, 0.9583, 0.7672], ["Ca", 0.334, 0.3079, 0.9206], ["O", 0.7664, 0.6981, 0.837], ["O", 0.6094, 0.8102, 0.62], ["O", 0.2483, 0.69, 0.897], ["O", 0.3949, 0.9246, 0.4428], ["Ca", 0.6208, 0.7413, 0.8721], ["O", 0.6334, 0.3693, 0.4086], ["Ca", 0.5208, 0.3366, 0.6039], ["O", 0.7695, 0.9405, 0.9605], ["O", 0.5958, 0.6939, 0.7746], ["Ca", 0.1861, 0.2325, 0.4411], ["O", 0.6256, 0.3942, 0.8201], ["Ca", 0.9671, 0.262, 0.4918], ["O", 0.4977, 0.9379, 0.7184], ["Ca", 0.9985, 0.4855, 0.9579], ["O", 0.646, 0.3426, 0.6428], ["Ca", 0.8772, 0.9788, 0.5572], ["Ca", 0.5537, 0.9413, 0.6691], ["O", 0.1352, 0.1129, 0.3731], ["O", 0.6547, 0.1038, 0.6717], ["O", 0.0711, 0.5665, 0.3879], ["O", 0.1894, 0.1799, 0.8929], ["Ca", 0.7621, 0.4212, 0.6066], ["Ca", 0.5279, 0.5296, 0.45], ["O", 0.57, 0.6691, 0.5459], ["O", 0.1387, 0.3697, 0.4803], ["Ca", 0.4997, 0.0395, 0.7625], ["O", 0.6181, 0.0508, 0.905], ["Ca", 0.7793, 0.8623, 0.6421], ["Ca", 0.9787, 0.2311, 0.3843], ["O", 0.1073, 0.1122, 0.9759], ["O", 0.444, 0.1448, 0.8132], ["O", 0.172, 0.3846, 0.9476], ["Ca", 0.77, 0.7479, 0.9583], ["O", 0.8079, 0.9991, 0.6079], ["O", 0.3653, 0.1666, 0.4254], ["Ca", 0.4681, 0.7629, 0.8076], ["O", 0.1365, 0.631, 0.9716], ["Ca", 0.7013, 0.7426, 0.5091], ["Ca", 0.6064, 0.2372, 0.5199], ["Ca", 0.7222, 0.1616, 0.6244], ["Ca", 0.1301, 0.0172, 0.5147], ["O", 0.4759, 0.3196, 0.9571], ["O", 0.8648, 0.9228, 0.4677], ["O", 0.0818, 0.5852, 0.5508], ["O", 0.4424, 0.5087, 0.5925], ["O", 0.5135, 0.6129, 0.8468], ["O", 0.6485, 0.3632, 0.5622], ["Ca", 0.0094, 0.4281, 0.4261], ["O", 0.3551, 0.543, 0.9465], ["Ca", 0.7507, 0.2702, 0.4437], ["O", 0.9671, 0.8064, 0.9627], ["Ca", 0.5057, 0.0447, 0.8623], ["Ca", 0.7166, 0.0299, 0.4897], ["O", 0.3114, 0.4192, 0.8722], ["O", 0.8491, 0.5842, 0.5946], ["Ca", 0.5909, 0.2596, 0.6891], ["O", 0.5836, 0.1097, 0.9758], ["Ca", 0.6081, 0.2329, 0.9217], ["O", 0.9169, 0.3974, 0.5285], ["Ca", 0.6975, 0.69, 0.5851], ["Ca", 0.4576, 0.6983, 0.5944], ["Ca", 0.2608, 0.0038, 0.4101], ["O", 0.593, 0.1953, 0.74], ["Ca", 0.4037, 0.1125, 0.5648], ["Ca", 0.4924, 0.9694, 0.9388], ["O", 0.0419, 0.8569, 0.5375], ["O", 0.3697, 0.4269, 0.436], ["Ca", 0.4234, 0.0144, 0.4883], ["O", 0.653, 0.882, 0.4033], ["O", 0.8542, 0.4442, 0.4534], ["Ca", 0.9916, 0.4439, 0.5756], ["O", 0.1987, 0.8045, 0.4001], ["O", 0.4004, 0.6723, 0.4682], ["Ca", 0.9511, 0.9936, 0.9632], ["Ca", 0.0682, 0.7351, 0.9218], ["Ca", 0.2755, 0.5253, 0.4762], ["Ca", 0.5386, 0.5016, 0.9494], ["O", 0.8332, 0.697, 0.3943], ["Ca", 0.805, 0.5435, 0.9062], ["Ca", 0.005, 0.0363, 0.8695], ["Ca", 0.9049, 0.7639, 0.8641], ["O", 0.7758, 0.8188, 0.5556], ["O", 0.8248, 0.5534, 0.9588], ["O", 0.1283, 0.6687, 0.4783], ["Ca", 0.5232, 0.04, 0.4191], ["O", 0.6295, 0.6172, 0.9865], ["O", 0.3906, 0.9353, 0.3722], ["O", 0.2791, 0.8815, 0.5103], ["O", 0.2952, 0.7183, 0.5723], ["Ca", 0.7794, 0.7996, 0.435], ["Ca", 0.2545, 0.4946, 0.394], ["Ca", 0.7077, 0.0426, 0.7206], ["O", 0.5834, 0.1354, 0.373], ["Ca", 0.6267, 0.9649, 0.5782], ["Ca", 0.4624, 0.2931, 0.3963], ["O", 0.2964, 0.9311, 0.9603], ["O", 0.5667, 0.8796, 0.8395], ["O", 0.3223, 0.4794, 0.5254], ["O", 0.1533, 0.3349, 0.3956], ["Ca", 0.8228, 0.2413, 0.549], ["O", 0.7795, 0.7459, 0.9055], ["Ca", 0.5766, 0.2569, 0.792], ["O", 0.7779, 0.2383, 0.4945], ["O", 0.9337, 0.311, 0.9658], ["O", 0.8571, 0.9394, 0.853], ["Ca", 0.533, 0.4191, 0.8652]]}, "structure_after_r2scan": {"lattice_angstrom": [[11.81, 0.0, 0.0], [0.0, 11.81, 0.0], [0.0, 0.0, 42.047]], "sites_fractional": [["In", 0.0223, 0.9936, 0.3459], ["In", 0.2206, 0.2497, 0.3531], ["In", 0.9691, 0.4852, 0.3511], ["In", 0.2851, 0.7868, 0.3564], ["In", 0.4891, 0.012, 0.3427], ["In", 0.708, 0.2676, 0.3706], ["In", 0.4979, 0.4969, 0.3471], ["In", 0.6907, 0.7281, 0.3658], ["P", 0.1085, 0.376, 0.3154], ["P", 0.3564, 0.1401, 0.3144], ["P", 0.1351, 0.8558, 0.3149], ["P", 0.3701, 0.6347, 0.3183], ["P", 0.6325, 0.3653, 0.3186], ["P", 0.8717, 0.1245, 0.3201], ["P", 0.6289, 0.8708, 0.3187], ["P", 0.8571, 0.6347, 0.3202], ["In", 0.9918, 0.2428, 0.281], ["In", 0.247, 0.998, 0.2805], ["In", 0.9909, 0.7396, 0.2816], ["In", 0.2458, 0.4995, 0.2825], ["In", 0.5004, 0.2521, 0.2817], ["In", 0.7545, 0.0001, 0.2821], ["In", 0.501, 0.7511, 0.2814], ["In", 0.7522, 0.4999, 0.2826], ["P", 0.125, 0.125, 0.2458], ["P", 0.375, 0.375, 0.2458], ["P", 0.125, 0.625, 0.2458], ["P", 0.375, 0.875, 0.2458], ["P", 0.625, 0.125, 0.2458], ["P", 0.875, 0.375, 0.2458], ["P", 0.625, 0.625, 0.2458], ["P", 0.875, 0.875, 0.2458], ["In", 0.0, 0.0, 0.2107], ["In", 0.25, 0.25, 0.2107], ["In", 0.0, 0.5, 0.2107], ["In", 0.25, 0.75, 0.2107], ["In", 0.5, 0.0, 0.2107], ["In", 0.75, 0.25, 0.2107], ["In", 0.5, 0.5, 0.2107], ["In", 0.75, 0.75, 0.2107], ["P", 0.125, 0.375, 0.1755], ["P", 0.375, 0.125, 0.1755], ["P", 0.125, 0.875, 0.1755], ["P", 0.375, 0.625, 0.1755], ["P", 0.625, 0.375, 0.1755], ["P", 0.875, 0.125, 0.1755], ["P", 0.625, 0.875, 0.1755], ["P", 0.875, 0.625, 0.1755], ["In", 0.0, 0.25, 0.1404], ["In", 0.25, 0.0, 0.1404], ["In", 0.0, 0.75, 0.1404], ["In", 0.25, 0.5, 0.1404], ["In", 0.5, 0.25, 0.1404], ["In", 0.75, 0.0, 0.1404], ["In", 0.5, 0.75, 0.1404], ["In", 0.75, 0.5, 0.1404], ["P", 0.125, 0.125, 0.1053], ["P", 0.375, 0.375, 0.1053], ["P", 0.125, 0.625, 0.1053], ["P", 0.375, 0.875, 0.1053], ["P", 0.625, 0.125, 0.1053], ["P", 0.875, 0.375, 0.1053], ["P", 0.625, 0.625, 0.1053], ["P", 0.875, 0.875, 0.1053], ["In", 0.997, 0.9986, 0.0698], ["In", 0.2482, 0.2546, 0.0697], ["In", 0.0079, 0.494, 0.0698], ["In", 0.2567, 0.7438, 0.0692], ["In", 0.4948, 0.0027, 0.0701], ["In", 0.7531, 0.2472, 0.0695], ["In", 0.4984, 0.5016, 0.0676], ["In", 0.7527, 0.7501, 0.07], ["P", 0.1382, 0.3825, 0.0312], ["P", 0.3699, 0.1294, 0.0339], ["P", 0.1315, 0.8779, 0.0361], ["P", 0.367, 0.6169, 0.0297], ["P", 0.6322, 0.3729, 0.0333], ["P", 0.8688, 0.1158, 0.0322], ["P", 0.6213, 0.8761, 0.0361], ["P", 0.8887, 0.6281, 0.036], ["In", 0.0134, 0.2397, 0.0031], ["In", 0.2343, 0.0145, 0.999], ["In", 0.0343, 0.7345, 0.0011], ["In", 0.25, 0.498, 0.9827], ["In", 0.5051, 0.2429, 0.9993], ["In", 0.7058, 0.0204, 0.9981], ["In", 0.5138, 0.7396, 0.0006], ["In", 0.7553, 0.5123, 0.0015], ["O", 0.7111, 0.0391, 0.5431], ["Ca", 0.6447, 0.5835, 0.8058], ["Ca", 0.1776, 0.6867, 0.5285], ["O", 0.1582, 0.311, 0.5731], ["O", 0.6399, 0.4405, 0.9083], ["Ca", 0.0513, 0.2348, 0.9296], ["Ca", 0.7627, 0.4428, 0.4991], ["O", 0.4542, 0.9129, 0.5516], ["O", 0.5871, 0.5946, 0.3805], ["O", 0.9994, 0.5614, 0.9063], ["O", 0.5104, 0.7871, 0.9531], ["O", 0.5721, 0.1004, 0.466], ["O", 0.7938, 0.1525, 0.4004], ["Ca", 0.9658, 0.0039, 0.4358], ["Ca", 0.2165, 0.0186, 0.9179], ["Ca", 0.2565, 0.8474, 0.8649], ["Ca", 0.0165, 0.4882, 0.502], ["Ca", 0.5705, 0.8059, 0.7313], ["Ca", 0.2551, 0.4793, 0.5713], ["Ca", 0.4385, 0.2394, 0.4687], ["Ca", 0.2439, 0.7826, 0.4577], ["O", 0.8903, 0.2406, 0.5972], ["O", 0.2917, 0.7569, 0.8219], ["Ca", 0.4403, 0.7286, 0.5195], ["O", 0.9973, 0.1944, 0.437], ["O", 0.8683, 0.3793, 0.3802], ["Ca", 0.7471, 0.5077, 0.4126], ["Ca", 0.7504, 0.9964, 0.3758], ["O", 0.3637, 0.3887, 0.3628], ["Ca", 0.2833, 0.8653, 0.5656], ["O", 0.1325, 0.9655, 0.4579], ["O", 0.8689, 0.6166, 0.5065], ["O", 0.9901, 0.099, 0.535], ["O", 0.3707, 0.9602, 0.8946], ["Ca", 0.3165, 0.2447, 0.8521], ["Ca", 0.5065, 0.4341, 0.5397], ["Ca", 0.5118, 0.7546, 0.442], ["O", 0.6632, 0.6195, 0.4544], ["O", 0.9363, 0.0864, 0.9155], ["O", 0.935, 0.9252, 0.3853], ["O", 0.2199, 0.042, 0.5643], ["Ca", 0.01, 0.7346, 0.3856], ["O", 0.5298, 0.0864, 0.6111], ["Ca", 0.2341, 0.2689, 0.5259], ["O", 0.4626, 0.2463, 0.8855], ["Ca", 0.9737, 0.7596, 0.4879], ["Ca", 0.325, 0.6025, 0.848], ["Ca", 0.1906, 0.5162, 0.9054], ["O", 0.6748, 0.8615, 0.6883], ["O", 0.5822, 0.8392, 0.4874], ["O", 0.0919, 0.8967, 0.8896], ["O", 0.5789, 0.3644, 0.4888], ["Ca", 0.3305, 0.7401, 0.9416], ["Ca", 0.9315, 0.6646, 0.5569], ["O", 0.4037, 0.1647, 0.5177], ["Ca", 0.7759, 0.9755, 0.9035], ["Ca", 0.7204, 0.8966, 0.8132], ["Ca", 0.0741, 0.1487, 0.5817], ["O", 0.6318, 0.9413, 0.7676], ["Ca", 0.3335, 0.3176, 0.9203], ["O", 0.7539, 0.7154, 0.8315], ["O", 0.6006, 0.7531, 0.6138], ["O", 0.2417, 0.6933, 0.8957], ["O", 0.3897, 0.8967, 0.4445], ["Ca", 0.6182, 0.7445, 0.8707], ["O", 0.6202, 0.3513, 0.4094], ["Ca", 0.5166, 0.2915, 0.6083], ["O", 0.7675, 0.9426, 0.9588], ["O", 0.5526, 0.6823, 0.7697], ["Ca", 0.186, 0.2208, 0.4383], ["O", 0.6243, 0.4044, 0.8199], ["Ca", 0.962, 0.2291, 0.49], ["O", 0.4792, 0.9723, 0.7144], ["Ca", 0.9977, 0.4894, 0.9579], ["O", 0.6487, 0.3257, 0.6423], ["Ca", 0.8733, 0.9388, 0.5593], ["Ca", 0.5388, 0.9824, 0.6652], ["O", 0.1316, 0.0999, 0.3721], ["O", 0.6788, 0.1077, 0.6752], ["O", 0.0614, 0.5498, 0.3896], ["O", 0.1857, 0.1838, 0.8919], ["Ca", 0.7614, 0.3804, 0.6041], ["Ca", 0.5219, 0.491, 0.4514], ["O", 0.5732, 0.6131, 0.5423], ["O", 0.1333, 0.3396, 0.4802], ["Ca", 0.4801, 0.0572, 0.7611], ["O", 0.6152, 0.0581, 0.9045], ["Ca", 0.7471, 0.8146, 0.6436], ["Ca", 0.97, 0.2089, 0.3849], ["O", 0.1072, 0.1121, 0.9748], ["O", 0.437, 0.1572, 0.813], ["O", 0.1707, 0.3888, 0.947], ["Ca", 0.7664, 0.7497, 0.9565], ["O", 0.7924, 0.9515, 0.6098], ["O", 0.3578, 0.1405, 0.4248], ["Ca", 0.4651, 0.78, 0.8067], ["O", 0.1351, 0.6343, 0.9708], ["Ca", 0.6972, 0.706, 0.5077], ["Ca", 0.6056, 0.1947, 0.5189], ["Ca", 0.7331, 0.1249, 0.6249], ["Ca", 0.126, 0.9756, 0.5153], ["O", 0.4732, 0.3234, 0.9574], ["O", 0.858, 0.8878, 0.4669], ["O", 0.0811, 0.5473, 0.5506], ["O", 0.4333, 0.453, 0.5919], ["O", 0.5097, 0.6192, 0.846], ["O", 0.6386, 0.3061, 0.5643], ["Ca", 0.9997, 0.4057, 0.4259], ["O", 0.3543, 0.5463, 0.9451], ["Ca", 0.7264, 0.2428, 0.4462], ["O", 0.9625, 0.8068, 0.9619], ["Ca", 0.4988, 0.0513, 0.8627], ["Ca", 0.7174, 0.9931, 0.4907], ["O", 0.3091, 0.4272, 0.8707], ["O", 0.8502, 0.5407, 0.5917], ["Ca", 0.6281, 0.2679, 0.6923], ["O", 0.5835, 0.1123, 0.9749], ["Ca", 0.6041, 0.2378, 0.9212], ["O", 0.9076, 0.3622, 0.5276], ["Ca", 0.6982, 0.6449, 0.581], ["Ca", 0.4573, 0.6371, 0.5966], ["Ca", 0.254, 0.9767, 0.4112], ["O", 0.6011, 0.1966, 0.7423], ["Ca", 0.4058, 0.085, 0.5677], ["Ca", 0.4933, 0.9719, 0.9388], ["O", 0.0343, 0.8186, 0.5367], ["O", 0.36, 0.3937, 0.4368], ["Ca", 0.4315, 0.9684, 0.4944], ["O", 0.6451, 0.8608, 0.4024], ["O", 0.8462, 0.4082, 0.4539], ["Ca", 0.9888, 0.4034, 0.5744], ["O", 0.1968, 0.7794, 0.399], ["O", 0.3932, 0.6399, 0.4687], ["Ca", 0.9503, 0.9946, 0.9613], ["Ca", 0.0611, 0.738, 0.9201], ["Ca", 0.2686, 0.4925, 0.4764], ["Ca", 0.538, 0.506, 0.9493], ["O", 0.8275, 0.6776, 0.396], ["Ca", 0.8042, 0.5422, 0.9058], ["Ca", 0.0059, 0.0444, 0.8697], ["Ca", 0.8947, 0.7695, 0.8599], ["O", 0.7725, 0.7817, 0.5536], ["O", 0.8226, 0.5552, 0.958], ["O", 0.1226, 0.6352, 0.4784], ["Ca", 0.513, 0.013, 0.4203], ["O", 0.6286, 0.6195, 0.9863], ["O", 0.3853, 0.9188, 0.3724], ["O", 0.2761, 0.8412, 0.5109], ["O", 0.3131, 0.6776, 0.5667], ["Ca", 0.7591, 0.7732, 0.4364], ["Ca", 0.246, 0.4827, 0.3947], ["Ca", 0.6886, 0.0242, 0.7219], ["O", 0.5771, 0.119, 0.3745], ["Ca", 0.6233, 0.9175, 0.578], ["Ca", 0.4504, 0.2731, 0.3962], ["O", 0.2983, 0.9327, 0.9606], ["O", 0.5653, 0.8892, 0.8413], ["O", 0.3243, 0.433, 0.5235], ["O", 0.146, 0.3228, 0.3947], ["Ca", 0.8232, 0.1997, 0.5478], ["O", 0.7811, 0.744, 0.903], ["Ca", 0.5768, 0.2638, 0.7927], ["O", 0.7804, 0.1838, 0.4932], ["O", 0.9344, 0.3145, 0.966], ["O", 0.8564, 0.949, 0.852], ["Ca", 0.5301, 0.4266, 0.8646]]}, "definitions": "The barrier for holes is the channel's valence edge less the insulator's, and that for electrons is the insulator's conduction edge less the channel's. By our own rule, the glass's valence edge passes over one filled level for every 20 anions, which in oxides usually puts it 0.2 to 0.7 eV under the highest, and with nitrogen can put it further. Its conduction edge passes over up to as many empty levels that are spread over fewer than ten atoms.", "run_times": ["r²SCAN and HSE06 on the channel's crystal in our DFT code (8 atoms): 28 s on 16 vCPUs (AMD EPYC).", "melt, quench and vibrations of the glass with PET-MAD, 6 runs (112 atoms): 1,870 to 2,284 s each on 4 vCPUs (AMD EPYC).", "r²SCAN relaxation of the glass in our DFT code, 6 runs (112 atoms): 133 to 741 s each on 16 vCPUs (AMD EPYC).", "levels of the glass in our DFT code, once with HSE06 and twice with dielectric-dependent PBE0, 6 runs (112 atoms): 326 to 710 s each on 16 vCPUs (AMD EPYC, Intel Xeon).", "melt and quench of the insulator on the channel with PET-MAD, 10 runs (254 atoms): 542 to 1,240 s each on 16 vCPUs (AMD EPYC, Intel Xeon).", "r²SCAN relaxation of the stack in our DFT code, 10 runs (254 atoms): 349 to 692 s each on 16 vCPUs (AMD EPYC, Intel Xeon)."]}